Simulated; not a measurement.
{"formula": "TaNbCo", "space_group": "Fmmm", "property": "electric field gradients and quadrupole couplings", "method": {"name": "r²SCAN", "program": "dft", "known_error": "In our tests on 74 crystals, 83 quadrupole couplings of various elements lay typically 10% from the measured ones, and within 25% four times in five, though small ones can be far off."}, "notes": ["The gradients are for atoms at rest. Vzz is the tensor's principal value of largest size. A coupling is the size of eQVzz/h, for the isotope's tabulated quadrupole moment Q (Stone, IAEA, INDC(NDS)-0833, 2021).", "Spin–orbit coupling is left out, which can move the gradients at and beside Ta. In our tests it moved some heavy elements' by next to nothing, and Bi's in Bi₂Se₃ by over half."], "caution": "Some of these results are doubtful; see the notes after them.", "values": {"sites": {"Ta": {"Vzz_1e21_V_per_m2": 10.6, "asymmetry": 0.24, "isotope": "181Ta", "quadrupole_coupling_size_MHz": 815, "highest_NQR_line_MHz": 174}, "Nb": {"Vzz_1e21_V_per_m2": 6.79, "asymmetry": 0.61, "Vzz_axis": "along b (towards a neighbouring Nb)", "isotope": "93Nb", "quadrupole_coupling_size_MHz": 52.5, "highest_NQR_line_MHz": 8.48}, "Co": {"Vzz_1e21_V_per_m2": 0.81, "asymmetry": 0.72, "isotope": "59Co", "quadrupole_coupling_size_MHz": 8.24, "highest_NQR_line_MHz": 1.67}}}, "structure": {"cell": {"a": 4.986, "b": 8.475, "c": 8.716}, "sites": [["Ta", "8i", 0, 0, 0.161], ["Nb", "8h", 0, 0.3399, 0], ["Co", "8f", 0.25, 0.25, 0.25]], "relaxed_in": "r²SCAN", "starting_structure": "a calculated one, made by putting other elements into a structure from the Materials Project or the Crystallography Open Database and relaxing it with the learned potential PET-OMat"}, "ground_state": {"method": "r²SCAN", "program": "dft", "energy_above_hull_meV_per_atom": 0, "magnetic_order": "none"}, "notes_on_the_results": {"notes": ["By Löwdin's projections, Nb's d orbitals hold 4.38 electrons, and dxy + dx²−y² − (dxz + dyz)/2 − dz² is −0.08, with z along the axis of Vzz. These counts move charge from anions to cations, so they compare only between sites with like neighbours, and to about 0.03 electron. A positive imbalance makes Vzz more positive, but uneven p orbitals, which aren't counted, often outweigh it.", "At Ta and Co, a coarser mesh of k-points may change the gradient by up to a quarter, or by 0.04 × 10²¹ V/m² where it is small."]}, "run_times": {"this_property": ["r²SCAN single point with electric field gradients, 2 runs (6 atoms): 10 s (13×13×13 k-mesh) and 19 s (17×17×17 k-mesh) on 16 vCPUs (AMD EPYC).", "r²SCAN single point (6 atoms, 10×10×10 k-mesh): 28 s on 4 vCPUs (AMD EPYC).", "Together these used 9.6 vCPU-minutes."]}}